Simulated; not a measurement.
{"formula": "MnRuZn2", "space_group": "I4/mmm", "property": "electric field gradients and quadrupole couplings", "method": {"name": "r²SCAN", "program": "dft", "known_error": "In our tests on 74 crystals, none a known magnet or with a U, 83 quadrupole couplings lay typically 10% from the measured ones, but small ones can be far off, and in four salts with nearly degenerate d orbitals Fe's Mössbauer splittings were mostly 1.6 to 3 times too large."}, "notes": ["The gradients are for atoms at rest. Vzz is the tensor's principal value of largest size. A coupling is the size of eQVzz/h, for the isotope's tabulated quadrupole moment Q (Stone, IAEA, INDC(NDS)-0833, 2021).", "The gradients are those of the magnetic state, whose order, uneven filling of the orbitals or slight distortion can give a site a gradient or an asymmetry that the structure's symmetry forbids. Where it makes a site's atoms differ, the largest is given. An NQR line leaves out the hyperfine field of that order, which would split it.", "The remaining notes are on the crystal's structure and ground state.", "r²SCAN can give a metal moments that are too large, or that the real one lacks, and can choose the wrong order."], "caution": "Some of these results are doubtful; see the notes after them.", "structure": {"cell": {"a": 3.787, "c": 7.623}, "sites": [["Mn", "2a", 0, 0, 0], ["Ru", "2b", 0, 0, 0.5], ["Zn", "4d", 0, 0.5, 0.25]], "relaxed_in": "r²SCAN", "starting_structure": "a calculated one from the Alexandria database"}, "values": {"sites": {"Mn": {"Vzz_1e21_V_per_m2": 5.55, "asymmetry": 0.0, "Vzz_axis": "along c", "isotope": "55Mn", "quadrupole_coupling_size_MHz": 44.3, "highest_NQR_line_MHz": 13.3}, "Ru": {"Vzz_1e21_V_per_m2": -4.1, "asymmetry": 0.0, "isotope": "101Ru", "quadrupole_coupling_size_MHz": 45.6, "highest_NQR_line_MHz": 13.7}, "Zn": {"Vzz_1e21_V_per_m2": -4.09, "asymmetry": 0.0, "isotope": "67Zn", "quadrupole_coupling_size_MHz": 12.1, "highest_NQR_line_MHz": 3.62}}}, "ground_state": {"method": "r²SCAN", "program": "dft", "energy_above_hull_meV_per_atom": 0, "magnetic_order": "ferromagnetic"}, "notes_on_the_results": {"notes": ["By Löwdin's projections, Mn's d orbitals hold 5.68 electrons, and dxy + dx²−y² − (dxz + dyz)/2 − dz² is +0.01, with z along the axis of Vzz. These counts move charge from anions to cations, so they compare only between sites with like neighbours, and to about 0.03 electron. A positive imbalance makes Vzz more positive, but uneven p orbitals, which aren't counted, often outweigh it.", "At Ru and Zn, a coarser mesh of k-points may change the gradient by up to a quarter, or by 0.04 × 10²¹ V/m² where it is small.", "The remaining notes are on the crystal's structure and ground state.", "The ground state leaves out spin–orbit coupling, which is strong on Ru, and can change or remove the moments, and with them the order and any gap."]}, "run_times": {"this_property": ["r²SCAN single point with electric field gradients, 2 runs (4 atoms, spin-polarised): 31 s (7,776 k-points) and 75 s (18,000 k-points) on 16 vCPUs (AMD EPYC).", "r²SCAN single point (4 atoms, 3,888 k-points, spin-polarised): 67 s on 4 vCPUs (AMD EPYC).", "Together these used 33 vCPU-minutes."]}}